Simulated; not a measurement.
{"formula": "BaNi(CO3)2", "space_group": "R-3", "property": "band gap", "method": {"name": "HSE06, without phonons or spin–orbit coupling", "program": "dft", "known_error": "In our tests on 44 magnetic insulators of 3d metals, HSE06 missed the measured gap, mostly an edge of absorption, by 0.7 eV on average, and was usually too wide."}, "notes": ["Whether the gap is direct is judged in the zone of the magnetic cell, which is twice as large as the crystal's primitive cell and folds its bands.", "Excitations within a partly filled d shell can absorb light far below this gap.", "The remaining notes are on the crystal's structure and ground state.", "r²SCAN+U can choose the wrong magnetic order, or give one to a crystal that really has none."], "values": {"band_gap_eV": 5.25, "gap_type": "indirect, but nearly direct", "least_direct_gap_eV": 5.27, "sizes_of_the_largest_moments_within_atomic_spheres_μB": {"Ni": 1.75}}, "structure": {"cell": {"a": 4.982, "c": 17.132}, "sites": [["Ba", "3a", 0, 0, 0], ["Ni", "3b", 0, 0, 0.5], ["C", "6c", 0, 0, 0.2353], ["O", "18f", 0.0791, 0.2883, 0.238]], "relaxed_in": "r²SCAN+U (U = 2.4 eV on Ni)", "starting_structure": "a guess, made by putting other elements into a known structure and scaling its cell"}, "ground_state": {"method": "r²SCAN+U", "program": "dft", "energy_above_hull_meV_per_atom": 34, "band_gap_eV": 3.95, "magnetic_order": "antiferromagnetic"}, "run_times": {"this_property": ["HSE06 single point with band energies (20 atoms, 24 k-points, bands at 5 k-points, spin-polarised): 50 s on 16 vCPUs (AMD EPYC)."]}}